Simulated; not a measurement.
{"formula": "AgGaSiSe4", "space_group": "I-4", "property": "point defect", "of": {"defect": "Sn on Ga's site"}, "method": {"name": "DD-RSH-CAM supercell at one k-point, with the atoms held where r²SCAN+rVV10 left them after a search in PBEsol, and corrected for its size", "program": "VASP 6.6.1, with our DFT code for the band gap and the permittivities, and pydefect 0.10.1 for the correction", "known_error": "Seventeen donors' levels were 0.19 eV from measured ones on average, but the six deeper than 0.1 eV were 0.4 off and the worst 1.7."}, "notes": ["Charges from +1 to −1 were calculated, in a supercell of 56 atoms whose images lie 11.5 Å apart. There, at one mean-value k-point, away from Γ, VASP relaxed nine defect structures with PBEsol, and then, with r²SCAN+rVV10, the best at each charge that the defect held. A relaxation stops, often at its first step in the second functional, once it is predicted to gain under 4 meV more in the first or 8 meV in the second, and that gain is counted. One that runs out of steps may have up to 50 meV left. The size correction (after Kumagai and Oba) uses a static permittivity of 9.3 to 10.0 by axis.", "Only the nearest neighbours are listed, so longer bonds may be left out.", "The remaining notes are on the crystal's structure and ground state.", "r²SCAN+rVV10 puts Cu's and Ag's filled d levels too high, so such a compound's gap is typically 0.6 to 1.1 eV too narrow, and can close."], "caution": "Some of these results are doubtful; see the notes after them.", "values": {"host_band_gap_eV": 3.09, "stable_charges": [1, 0, -1], "transition_levels": [{"charges": "+1/0", "above_valence_band_eV": 1.78, "below_conduction_band_eV": 1.31}, {"charges": "0/-1", "above_valence_band_eV": 1.83, "below_conduction_band_eV": 1.26}]}, "structure": {"cell": {"a": 5.749, "c": 10.253}, "sites": [["Ag", "2a", 0, 0, 0], ["Ga", "2c", 0, 0.5, 0.25], ["Si", "2b", 0, 0, 0.5], ["Se", "8g", 0.2146, 0.2336, 0.6346]], "relaxed_in": "r²SCAN+rVV10", "starting_structure": "a guess, made by putting other elements into a structure that a learned potential had relaxed, and scaling its cell"}, "ground_state": {"method": "r²SCAN+rVV10", "program": "our DFT code", "energy_above_hull_meV_per_atom": 0, "magnetic_order": "none"}, "notes_on_the_results": {"notes": ["VASP then ran DD-RSH-CAM on three of the defect's structures and on the perfect cell, with the atoms held. Those are the states that were stable in r²SCAN or might become so, and the hybrid hasn't tested any other charge. The valence-band top is the perfect cell's highest level, moved by r²SCAN's step from its k-point to the true top, and the gap of 3.1 eV is DD-RSH-CAM's by our DFT code. DD-RSH-CAM's share of exact exchange falls from 100% at short range to 14% at long range, which is the inverse of the crystal's electronic permittivity, and is half way between at 0.4 Å.", "As the Fermi level rises through the gap, the defect's charge goes from +1 to 0, then −1. (+1/0) lies 1.78 eV above the valence-band top and 1.31 eV below the conduction-band bottom. (0/−1) lies 1.83 eV above the valence-band top and 1.26 eV below the conduction-band bottom.", "Counting from the valence-band top, the study from r²SCAN+rVV10's energies, in HSE06's gap of 2.6 eV, has (+1/0) at 1.38 eV; (0/−1) at 1.52 eV. That puts (+1/0) 1.26 eV and (0/−1) 1.13 eV below HSE06's conduction-band bottom.", "At a charge of +1, it has 4 Se at 2.57 Å, where Ga had 4 Se at 2.43 Å. At a charge of 0, with one unpaired electron and 89% of the atoms' spin on one Sn and four Se, it has 4 Se at 2.70 Å, where Ga had 4 Se at 2.43 Å. At a charge of −1, it has 4 Se at 2.78 to 2.86 Å and 1 Ag at 3.37 Å, where Ga had 4 Se at 2.43 Å, and lies 0.5 Å off the site.", "The charge 0 is stable by only 0.03 eV, which is within this method's error, so it may not be stable at all."]}, "run_times": {"this_property": ["Our DFT code, r²SCAN DFPT permittivity and Born charges with their ground state (7 atoms, 5×5×5 k-mesh, further k-points of its own for the field's response): 17 s on 16 vCPUs (AMD EPYC).", "Our DFT code, RPA@r²SCAN dielectric matrix at one q-point with its ground state (7 atoms, 4 k-points, 707 empty bands, 150 eV screening cutoff): 12 s on 16 vCPUs (Intel Xeon).", "Our DFT code, DD-RSH-CAM single point (7 atoms, 4×4×4 k-mesh): 19 s on 16 vCPUs (AMD EPYC).", "Our DFT code, DD-RSH-CAM's screened stand-in single point with band energies (7 atoms, 4×4×4 k-mesh, bands at 3 k-points): 34 s on 16 vCPUs (AMD EPYC).", "Our DFT code, r²SCAN single point, 2 runs (7 atoms): 9 s (4×4×4 k-mesh) and 13 s (245 k-points) on 4 vCPUs (AMD EPYC).", "Our DFT code, r²SCAN single point with band energies, 2 runs (7 atoms, 4×4×4 k-mesh): 8 s (bands at 13 k-points) and 14 s (bands at 63 k-points) on 4 vCPUs (AMD EPYC).", "Our DFT code, HSE06 single point with band energies (7 atoms, 4×4×4 k-mesh, bands at 3 k-points): 2.2 min on 16 vCPUs (Intel Xeon).", "Our DFT code, r²SCAN single point with band energies (7 atoms, 5×5×5 k-mesh, bands at 4 k-points): 14 s on 4 vCPUs (Intel Xeon).", "Our DFT code, r²SCAN DFPT Γ-point phonons, permittivity and Born charges with their ground state (7 atoms, 5×5×5 k-mesh, further k-points of its own for the field's response): 51 s on 16 vCPUs (Intel Xeon).", "pydefect, finite-size charge corrections, 10 runs: 2 to 3 s each on 4 vCPUs, summing to 22 s.", "Its runs, timed or not, include those on the perfect crystal, and the semilocal search for the defect's structures."]}}